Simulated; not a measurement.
{"material": "amorphous Ti₀.₆Ca₀.₄O₁.₁₆N₀.₂₉ on GaN", "family": "amorphous insulators on GaN and silicon carbide", "design": {"channel": "GaN", "host": "Ti", "guest": "Ca", "share": 0.4, "nitrogen": 0.2}, "what": "one periodic stack of amorphous Ti₀.₆Ca₀.₄O₁.₁₆N₀.₂₉ and GaN(0001), with two interfaces", "formula": "Ca19Ga120Ti28H18N136O60", "method": "Quenched from the melt with the learned potential PET-MAD, and partly relaxed in r²SCAN with the channel's inner planes held. The barriers use this stack's line-up, HSE06 edges for the channel, and dielectric-dependent PBE0 edges for the vibrating glass. The channel is two mirrored halves, whose backs are capped with hydrogen and face each other across a gap.", "check_against_measurements": {"summary": "Barriers for holes were compared with 18 photoemission values from three groups, mostly of simple oxides on GaN. A change of insulator within one group's values was 0.63 eV off, against 1.03 eV for predicting no change, but among the metal oxides alone it was hardly better than predicting no change. Barriers for electrons failed the same check (1.6 eV off, no better than no change), and oxynitrides, the interface's own dipole and the other properties are unchecked.", "properties": {"barrier for holes": {"bar": "missed, with an error in a change of 0.63 eV, where 0.5 was allowed and predicting no change gives 1.03", "least_change_taken_as_resolved": "0.65 eV"}}, "failed": {"barrier for electrons": "an error in a change of 1.63 eV, against a bar of 0.50 and 1.60 for predicting no change"}}, "known_limit": "Against 12 measured cases on GaN and SiC, ten of this method's conduction edges were within about 0.8 eV, as often high as low. MgO's was about 3 eV too low, and that of an oxide of Al and Ti 1.5 eV too high. So a change in the barrier for electrons between insulators was no better than predicting none.", "caveats": ["By our own rule, a cell is partly crystallised if its cations' strongest Bragg peak is over half a perfect crystal's. Glassy ones have 0.15 to 0.4 of it, and some lie between.", "The hybrid's gaps of these glasses can miss those of real films by about 2 eV either way. Silica's is 9.9 eV against a measured 8.9 (Afanas'ev and Stesmans, 2000), and MgO's barriers on GaN are 2.3 eV for holes and 0.1 for electrons, against a measured 1.2 and 2.8 (Supardan and colleagues, 2019)."], "against_photoemission": "This very pair wasn't compared. In the check's TiO₂ on GaN, the insulator's conduction edge over the channel's valence edge is 0.53 eV above one group's measured value, and the barrier for holes is 0.34 eV above one group's measured value. Nitrogen moves the valence edge, and this design may miss by another amount.", "quench_ps": 13.8, "partly_crystallised": false, "strongest_bragg_peak_of_the_cations": 0.233, "barriers_ev": {"electrons": 1.321, "holes": -0.378}, "r2scan_gap_at_one_k_point_ev": 1.345, "largest_force_left_ev_angstrom": 0.143, "structure_from_learned_potential": {"lattice_angstrom": [[9.567, 5.524, 0.0], [-9.567, 5.524, 0.0], [0.0, 0.0, 46.939]], "sites_fractional": [["Ga", 0.9995, 0.498, 0.5977], ["Ga", 0.1648, 0.8285, 0.5975], ["Ga", 0.0005, 0.0037, 0.5993], ["Ga", 0.1642, 0.3311, 0.5974], ["Ga", 0.3303, 0.6641, 0.5977], ["Ga", 0.3349, 0.1622, 0.5955], ["Ga", 0.4961, 0.4923, 0.5973], ["Ga", 0.6634, 0.8271, 0.5985], ["Ga", 0.4976, 0.9933, 0.5986], ["Ga", 0.6667, 0.3291, 0.5959], ["Ga", 0.8287, 0.6625, 0.5969], ["Ga", 0.8318, 0.1665, 0.5984], ["N", 0.1654, 0.6635, 0.5832], ["N", 0.3325, 0.9938, 0.5834], ["N", 0.1675, 0.1655, 0.5844], ["N", 0.332, 0.4978, 0.5846], ["N", 0.4982, 0.8289, 0.5841], ["N", 0.4999, 0.3308, 0.5829], ["N", 0.6616, 0.6608, 0.5836], ["N", 0.8309, 0.9975, 0.5856], ["N", 0.6631, 0.1595, 0.5842], ["N", 0.8332, 0.4983, 0.5839], ["N", 0.9976, 0.8336, 0.5853], ["N", 0.9986, 0.3306, 0.5836], ["Ga", 0.1668, 0.6663, 0.5422], ["Ga", 0.3337, 0.9987, 0.5422], ["Ga", 0.1664, 0.1664, 0.5425], ["Ga", 0.3333, 0.5001, 0.5426], ["Ga", 0.4998, 0.8329, 0.5427], ["Ga", 0.5002, 0.3335, 0.5418], ["Ga", 0.6658, 0.6661, 0.5423], ["Ga", 0.8329, 0.9996, 0.5432], ["Ga", 0.666, 0.1649, 0.5425], ["Ga", 0.8339, 0.5001, 0.5423], ["Ga", 0.0, 0.8339, 0.543], ["Ga", 0.9998, 0.3331, 0.5424], ["N", 0.0, 0.5, 0.5288], ["N", 0.1667, 0.8333, 0.5288], ["N", 0.0, 0.0, 0.5288], ["N", 0.1667, 0.3333, 0.5288], ["N", 0.3333, 0.6667, 0.5288], ["N", 0.3333, 0.1667, 0.5288], ["N", 0.5, 0.5, 0.5288], ["N", 0.6667, 0.8333, 0.5288], ["N", 0.5, 0.0, 0.5288], ["N", 0.6667, 0.3333, 0.5288], ["N", 0.8333, 0.6667, 0.5288], ["N", 0.8333, 0.1667, 0.5288], ["Ga", 0.0, 0.5, 0.4871], ["Ga", 0.1667, 0.8333, 0.4871], ["Ga", 0.0, 0.0, 0.4871], ["Ga", 0.1667, 0.3333, 0.4871], ["Ga", 0.3333, 0.6667, 0.4871], ["Ga", 0.3333, 0.1667, 0.4871], ["Ga", 0.5, 0.5, 0.4871], ["Ga", 0.6667, 0.8333, 0.4871], ["Ga", 0.5, 0.0, 0.4871], ["Ga", 0.6667, 0.3333, 0.4871], ["Ga", 0.8333, 0.6667, 0.4871], ["Ga", 0.8333, 0.1667, 0.4871], ["N", 0.1667, 0.6667, 0.4734], ["N", 0.3333, 1.0, 0.4734], ["N", 0.1667, 0.1667, 0.4734], ["N", 0.3333, 0.5, 0.4734], ["N", 0.5, 0.8333, 0.4734], ["N", 0.5, 0.3333, 0.4734], ["N", 0.6667, 0.6667, 0.4734], ["N", 0.8333, 1.0, 0.4734], ["N", 0.6667, 0.1667, 0.4734], ["N", 0.8333, 0.5, 0.4734], ["N", 0.0, 0.8333, 0.4734], ["N", 1.0, 0.3333, 0.4734], ["Ga", 0.1667, 0.6667, 0.4318], ["Ga", 0.3333, 1.0, 0.4318], ["Ga", 0.1667, 0.1667, 0.4318], ["Ga", 0.3333, 0.5, 0.4318], ["Ga", 0.5, 0.8333, 0.4318], ["Ga", 0.5, 0.3333, 0.4318], ["Ga", 0.6667, 0.6667, 0.4318], ["Ga", 0.8333, 1.0, 0.4318], ["Ga", 0.6667, 0.1667, 0.4318], ["Ga", 0.8333, 0.5, 0.4318], ["Ga", 0.0, 0.8333, 0.4318], ["Ga", 1.0, 0.3333, 0.4318], ["N", 0.0, 0.5, 0.4181], ["N", 0.1667, 0.8333, 0.4181], ["N", 0.0, 0.0, 0.4181], ["N", 0.1667, 0.3333, 0.4181], ["N", 0.3333, 0.6667, 0.4181], ["N", 0.3333, 0.1667, 0.4181], ["N", 0.5, 0.5, 0.4181], ["N", 0.6667, 0.8333, 0.4181], ["N", 0.5, 0.0, 0.4181], ["N", 0.6667, 0.3333, 0.4181], ["N", 0.8333, 0.6667, 0.4181], ["N", 0.8333, 0.1667, 0.4181], ["Ga", 0.0, 0.5, 0.3764], ["Ga", 0.1667, 0.8333, 0.3764], ["Ga", 0.0, 0.0, 0.3764], ["Ga", 0.1667, 0.3333, 0.3764], ["Ga", 0.3333, 0.6667, 0.3764], ["Ga", 0.3333, 0.1667, 0.3764], ["Ga", 0.5, 0.5, 0.3764], ["Ga", 0.6667, 0.8333, 0.3764], ["Ga", 0.5, 0.0, 0.3764], ["Ga", 0.6667, 0.3333, 0.3764], ["Ga", 0.8333, 0.6667, 0.3764], ["Ga", 0.8333, 0.1667, 0.3764], ["N", 0.1667, 0.6667, 0.3628], ["N", 0.3333, 1.0, 0.3628], ["N", 0.1667, 0.1667, 0.3628], ["N", 0.3333, 0.5, 0.3628], ["N", 0.5, 0.8333, 0.3628], ["N", 0.5, 0.3333, 0.3628], ["N", 0.6667, 0.6667, 0.3628], ["N", 0.8333, 1.0, 0.3628], ["N", 0.6667, 0.1667, 0.3628], ["N", 0.8333, 0.5, 0.3628], ["N", 0.0, 0.8333, 0.3628], ["N", 1.0, 0.3333, 0.3628], ["H", 0.3333, 1.0, 0.3411], ["H", 0.1667, 0.1667, 0.3411], ["H", 0.3333, 0.5, 0.3411], ["H", 0.5, 0.8333, 0.3411], ["H", 0.6667, 0.6667, 0.3411], ["H", 0.6667, 0.1667, 0.3411], ["H", 0.8333, 0.5, 0.3411], ["H", 0.0, 0.8333, 0.3411], ["H", 1.0, 0.3333, 0.3411], ["Ga", 0.9993, 0.503, 0.9943], ["Ga", 0.1665, 0.8384, 0.9992], ["Ga", 0.0007, 0.0071, 0.9978], ["Ga", 0.1663, 0.3396, 0.9989], ["Ga", 0.3328, 0.6667, 0.0068], ["Ga", 0.3331, 0.1708, 0.9995], ["Ga", 0.5103, 0.5089, 0.9984], ["Ga", 0.6671, 0.8384, 0.0013], ["Ga", 0.4956, 0.0032, 0.0013], ["Ga", 0.6666, 0.3317, 0.0109], ["Ga", 0.8393, 0.6809, 0.002], ["Ga", 0.8379, 0.1692, 0.9977], ["N", 0.1642, 0.667, 0.0124], ["N", 0.3307, 0.0042, 0.0141], ["N", 0.1687, 0.1735, 0.0128], ["N", 0.3406, 0.5033, 0.0137], ["N", 0.4978, 0.8366, 0.0147], ["N", 0.5001, 0.3366, 0.0142], ["N", 0.6694, 0.6737, 0.0144], ["N", 0.8346, 0.0043, 0.0137], ["N", 0.6694, 0.1655, 0.0146], ["N", 0.8335, 0.5048, 0.0129], ["N", 0.0054, 0.8439, 0.0143], ["N", 0.9974, 0.3391, 0.0122], ["Ga", 0.1644, 0.6665, 0.0552], ["Ga", 0.3323, 0.0004, 0.0554], ["Ga", 0.1661, 0.1669, 0.0546], ["Ga", 0.3339, 0.4985, 0.0558], ["Ga", 0.5011, 0.8345, 0.0565], ["Ga", 0.4968, 0.3335, 0.0564], ["Ga", 0.6667, 0.6673, 0.0556], ["Ga", 0.8348, 0.0011, 0.055], ["Ga", 0.6679, 0.1637, 0.0567], ["Ga", 0.8371, 0.5036, 0.0559], ["Ga", 0.0015, 0.8363, 0.0554], ["Ga", 0.9992, 0.3341, 0.0541], ["N", 0.0, 0.5, 0.069], ["N", 0.1667, 0.8333, 0.069], ["N", 0.0, 0.0, 0.069], ["N", 0.1667, 0.3333, 0.069], ["N", 0.3333, 0.6667, 0.069], ["N", 0.3333, 0.1667, 0.069], ["N", 0.5, 0.5, 0.069], ["N", 0.6667, 0.8333, 0.069], ["N", 0.5, 0.0, 0.069], ["N", 0.6667, 0.3333, 0.069], ["N", 0.8333, 0.6667, 0.069], ["N", 0.8333, 0.1667, 0.069], ["Ga", 0.0, 0.5, 0.1107], ["Ga", 0.1667, 0.8333, 0.1107], ["Ga", 0.0, 0.0, 0.1107], ["Ga", 0.1667, 0.3333, 0.1107], ["Ga", 0.3333, 0.6667, 0.1107], ["Ga", 0.3333, 0.1667, 0.1107], ["Ga", 0.5, 0.5, 0.1107], ["Ga", 0.6667, 0.8333, 0.1107], ["Ga", 0.5, 0.0, 0.1107], ["Ga", 0.6667, 0.3333, 0.1107], ["Ga", 0.8333, 0.6667, 0.1107], ["Ga", 0.8333, 0.1667, 0.1107], ["N", 0.1667, 0.6667, 0.1243], ["N", 0.3333, 1.0, 0.1243], ["N", 0.1667, 0.1667, 0.1243], ["N", 0.3333, 0.5, 0.1243], ["N", 0.5, 0.8333, 0.1243], ["N", 0.5, 0.3333, 0.1243], ["N", 0.6667, 0.6667, 0.1243], ["N", 0.8333, 1.0, 0.1243], ["N", 0.6667, 0.1667, 0.1243], ["N", 0.8333, 0.5, 0.1243], ["N", 0.0, 0.8333, 0.1243], ["N", 1.0, 0.3333, 0.1243], ["Ga", 0.1667, 0.6667, 0.166], ["Ga", 0.3333, 1.0, 0.166], ["Ga", 0.1667, 0.1667, 0.166], ["Ga", 0.3333, 0.5, 0.166], ["Ga", 0.5, 0.8333, 0.166], ["Ga", 0.5, 0.3333, 0.166], ["Ga", 0.6667, 0.6667, 0.166], ["Ga", 0.8333, 1.0, 0.166], ["Ga", 0.6667, 0.1667, 0.166], ["Ga", 0.8333, 0.5, 0.166], ["Ga", 0.0, 0.8333, 0.166], ["Ga", 1.0, 0.3333, 0.166], ["N", 0.0, 0.5, 0.1796], ["N", 0.1667, 0.8333, 0.1796], ["N", 0.0, 0.0, 0.1796], ["N", 0.1667, 0.3333, 0.1796], ["N", 0.3333, 0.6667, 0.1796], ["N", 0.3333, 0.1667, 0.1796], ["N", 0.5, 0.5, 0.1796], ["N", 0.6667, 0.8333, 0.1796], ["N", 0.5, 0.0, 0.1796], ["N", 0.6667, 0.3333, 0.1796], ["N", 0.8333, 0.6667, 0.1796], ["N", 0.8333, 0.1667, 0.1796], ["Ga", 0.0, 0.5, 0.2213], ["Ga", 0.1667, 0.8333, 0.2213], ["Ga", 0.0, 0.0, 0.2213], ["Ga", 0.1667, 0.3333, 0.2213], ["Ga", 0.3333, 0.6667, 0.2213], ["Ga", 0.3333, 0.1667, 0.2213], ["Ga", 0.5, 0.5, 0.2213], ["Ga", 0.6667, 0.8333, 0.2213], ["Ga", 0.5, 0.0, 0.2213], ["Ga", 0.6667, 0.3333, 0.2213], ["Ga", 0.8333, 0.6667, 0.2213], ["Ga", 0.8333, 0.1667, 0.2213], ["N", 0.1667, 0.6667, 0.235], ["N", 0.3333, 1.0, 0.235], ["N", 0.1667, 0.1667, 0.235], ["N", 0.3333, 0.5, 0.235], ["N", 0.5, 0.8333, 0.235], ["N", 0.5, 0.3333, 0.235], ["N", 0.6667, 0.6667, 0.235], ["N", 0.8333, 1.0, 0.235], ["N", 0.6667, 0.1667, 0.235], ["N", 0.8333, 0.5, 0.235], ["N", 0.0, 0.8333, 0.235], ["N", 1.0, 0.3333, 0.235], ["H", 0.3333, 1.0, 0.2567], ["H", 0.1667, 0.1667, 0.2567], ["H", 0.3333, 0.5, 0.2567], ["H", 0.5, 0.8333, 0.2567], ["H", 0.6667, 0.6667, 0.2567], ["H", 0.6667, 0.1667, 0.2567], ["H", 0.8333, 0.5, 0.2567], ["H", 0.0, 0.8333, 0.2567], ["H", 1.0, 0.3333, 0.2567], ["N", 0.6077, 0.4416, 0.7855], ["Ti", 0.5208, 0.4262, 0.829], ["Ca", 0.3053, 0.1333, 0.7146], ["Ca", 0.1744, 0.2082, 0.7957], ["O", 0.1088, 0.8026, 0.9073], ["O", 0.4591, 0.6052, 0.737], ["O", 0.2056, 0.5678, 0.8074], ["O", 0.3682, 0.0565, 0.9091], ["Ti", 0.4975, 0.8095, 0.6578], ["Ca", 0.074, 0.4146, 0.9259], ["O", 0.6494, 0.4626, 0.6797], ["O", 0.8102, 0.5587, 0.7338], ["O", 0.3522, 0.9106, 0.8268], ["O", 0.1663, 0.3365, 0.6373], ["Ti", 0.4861, 0.2496, 0.7806], ["Ti", 0.0899, 0.5734, 0.779], ["N", 0.1029, 0.7272, 0.7957], ["O", 0.195, 0.02, 0.6756], ["Ti", 0.2139, 0.7354, 0.8327], ["O", 0.7119, 0.9664, 0.8553], ["Ca", 0.2735, 0.9526, 0.7806], ["N", 0.4976, 0.0168, 0.9617], ["Ca", 0.9171, 0.815, 0.7331], ["O", 0.1576, 0.8372, 0.9603], ["O", 0.6438, 0.8434, 0.9626], ["O", 0.0111, 0.0317, 0.639], ["Ti", 0.1484, 0.6595, 0.658], ["O", 0.6887, 0.5289, 0.8438], ["O", 0.6275, 0.1695, 0.8629], ["O", 0.3228, 0.6579, 0.6386], ["O", 0.9962, 0.226, 0.6844], ["O", 0.4002, 0.8917, 0.7421], ["O", 0.7221, 0.8313, 0.7391], ["Ti", 0.5252, 0.3009, 0.6569], ["O", 0.2874, 0.6309, 0.9254], ["Ti", 0.8237, 0.5124, 0.696], ["O", 0.8452, 0.7099, 0.7858], ["Ti", 0.5914, 0.7266, 0.7126], ["Ti", 0.5798, 0.9958, 0.7589], ["O", 0.0004, 0.6598, 0.6864], ["Ca", 0.3199, 0.8411, 0.9265], ["O", 0.3016, 0.824, 0.6847], ["Ti", 0.7912, 0.5276, 0.7734], ["O", 0.4715, 0.6181, 0.678], ["O", 0.8453, 0.2029, 0.6371], ["O", 0.3556, 0.1882, 0.9596], ["Ca", 0.2225, 0.4509, 0.7274], ["N", 0.9205, 0.9181, 0.9031], ["Ca", 0.3798, 0.0858, 0.8584], ["O", 0.1806, 0.507, 0.6819], ["N", 0.8433, 0.6242, 0.9073], ["O", 0.5608, 0.6821, 0.8954], ["Ca", 0.6836, 0.396, 0.88], ["O", 0.4446, 0.324, 0.8664], ["O", 0.4021, 0.2249, 0.815], ["Ca", 0.3427, 0.3794, 0.9369], ["Ca", 0.6566, 0.7322, 0.8529], ["Ca", 0.8108, 0.0481, 0.7063], ["N", 0.5437, 0.1167, 0.7791], ["Ca", 0.6257, 0.0486, 0.8208], ["O", 0.4794, 0.9545, 0.6387], ["Ti", 0.6937, 0.071, 0.8832], ["O", 0.0691, 0.7511, 0.8495], ["O", 0.1776, 0.3792, 0.9619], ["N", 0.2919, 0.6556, 0.8597], ["O", 0.8701, 0.1711, 0.899], ["O", 0.1762, 0.0779, 0.8666], ["Ca", 0.7167, 0.7381, 0.9301], ["Ti", 0.6452, 0.9967, 0.9463], ["Ti", 0.2403, 0.7917, 0.7225], ["N", 0.9744, 0.5253, 0.955], ["O", 0.7989, 0.6628, 0.6359], ["Ti", 0.4751, 0.1466, 0.9382], ["O", 0.8656, 0.1625, 0.8058], ["Ti", 0.9862, 0.8018, 0.8153], ["O", 0.6566, 0.3131, 0.6348], ["O", 0.8215, 0.1478, 0.9581], ["O", 0.4843, 0.4616, 0.6381], ["Ti", 0.9582, 0.7823, 0.8843], ["O", 0.0784, 0.3173, 0.7645], ["N", 0.1748, 0.3099, 0.8411], ["O", 0.5846, 0.8873, 0.7861], ["O", 0.8563, 0.6996, 0.963], ["O", 0.088, 0.9737, 0.8022], ["N", 0.6312, 0.7909, 0.6383], ["Ti", 0.2969, 0.4595, 0.6632], ["Ti", 0.9544, 0.0852, 0.9238], ["Ti", 0.09, 0.1361, 0.6717], ["O", 0.6268, 0.2915, 0.9239], ["Ti", 0.6448, 0.6354, 0.6566], ["O", 0.3245, 0.1919, 0.7601], ["Ca", 0.9546, 0.0577, 0.8553], ["O", 0.7439, 0.7227, 0.6903], ["N", 0.128, 0.2012, 0.9107], ["Ti", 0.9544, 0.3403, 0.6604], ["Ti", 0.3785, 0.6315, 0.8936], ["O", 0.3067, 0.4463, 0.8919], ["N", 0.1727, 0.8223, 0.6378], ["O", 0.9909, 0.0048, 0.6995], ["O", 0.8485, 0.3675, 0.6894], ["Ca", 0.7248, 0.4689, 0.9509], ["Ca", 0.5851, 0.6799, 0.7782], ["O", 0.5848, 0.8764, 0.6944], ["Ti", 0.8954, 0.2551, 0.7742], ["N", 0.4642, 0.5572, 0.8236], ["Ca", 0.1596, 0.0134, 0.9275], ["O", 0.2719, 0.309, 0.687], ["O", 0.1598, 0.8894, 0.734], ["Ti", 0.9917, 0.688, 0.9392], ["O", 0.5474, 0.5112, 0.9606], ["N", 0.0172, 0.5074, 0.6377], ["O", 0.7672, 0.1273, 0.7467], ["O", 0.0008, 0.0254, 0.9593], ["N", 0.5719, 0.9515, 0.9106], ["O", 0.8887, 0.8254, 0.8459], ["Ca", 0.9778, 0.8318, 0.6626], ["O", 0.3662, 0.153, 0.634], ["Ti", 0.2819, 0.5069, 0.8359], ["Ti", 0.3205, 0.987, 0.6574], ["Ti", 0.2474, 0.264, 0.8728], ["O", 0.1634, 0.6184, 0.7413], ["O", 0.4694, 0.1577, 0.6823], ["N", 0.8966, 0.4347, 0.7802]]}, "structure_after_r2scan": {"lattice_angstrom": [[9.567, 5.524, 0.0], [-9.567, 5.524, 0.0], [0.0, 0.0, 46.939]], "sites_fractional": [["Ga", 0.9994, 0.496, 0.5979], ["Ga", 0.1647, 0.827, 0.5976], ["Ga", 0.0, 0.0019, 0.5994], ["Ga", 0.1642, 0.3294, 0.5975], ["Ga", 0.33, 0.6624, 0.598], ["Ga", 0.3349, 0.1603, 0.5958], ["Ga", 0.4964, 0.4903, 0.5974], ["Ga", 0.6625, 0.8251, 0.5988], ["Ga", 0.4973, 0.9914, 0.5988], ["Ga", 0.6664, 0.3275, 0.596], ["Ga", 0.8283, 0.6614, 0.5969], ["Ga", 0.8321, 0.1652, 0.5985], ["N", 0.1654, 0.6619, 0.5833], ["N", 0.3326, 0.9924, 0.5835], ["N", 0.1676, 0.1639, 0.5844], ["N", 0.3323, 0.4963, 0.5847], ["N", 0.4977, 0.8274, 0.5841], ["N", 0.4998, 0.3286, 0.5829], ["N", 0.6612, 0.6593, 0.5835], ["N", 0.8306, 0.996, 0.5856], ["N", 0.6632, 0.1581, 0.5843], ["N", 0.8329, 0.4969, 0.584], ["N", 0.9974, 0.8323, 0.5853], ["N", 0.9987, 0.329, 0.5836], ["Ga", 0.1668, 0.6662, 0.5424], ["Ga", 0.3337, 0.9985, 0.5424], ["Ga", 0.1665, 0.1663, 0.5427], ["Ga", 0.3334, 0.5, 0.5428], ["Ga", 0.4997, 0.8327, 0.5428], ["Ga", 0.5002, 0.3333, 0.5419], ["Ga", 0.6657, 0.666, 0.5424], ["Ga", 0.8329, 0.9994, 0.5434], ["Ga", 0.6659, 0.1646, 0.5427], ["Ga", 0.8339, 0.5, 0.5425], ["Ga", 1.0, 0.8338, 0.5431], ["Ga", 0.9998, 0.333, 0.5425], ["N", 0.0, 0.5, 0.5288], ["N", 0.1667, 0.8333, 0.5288], ["N", 0.0, 0.0, 0.5288], ["N", 0.1667, 0.3333, 0.5288], ["N", 0.3333, 0.6667, 0.5288], ["N", 0.3333, 0.1667, 0.5288], ["N", 0.5, 0.5, 0.5288], ["N", 0.6667, 0.8333, 0.5288], ["N", 0.5, 0.0, 0.5288], ["N", 0.6667, 0.3333, 0.5288], ["N", 0.8333, 0.6667, 0.5288], ["N", 0.8333, 0.1667, 0.5288], ["Ga", 0.0, 0.5, 0.4871], ["Ga", 0.1667, 0.8333, 0.4871], ["Ga", 0.0, 0.0, 0.4871], ["Ga", 0.1667, 0.3333, 0.4871], ["Ga", 0.3333, 0.6667, 0.4871], ["Ga", 0.3333, 0.1667, 0.4871], ["Ga", 0.5, 0.5, 0.4871], ["Ga", 0.6667, 0.8333, 0.4871], ["Ga", 0.5, 0.0, 0.4871], ["Ga", 0.6667, 0.3333, 0.4871], ["Ga", 0.8333, 0.6667, 0.4871], ["Ga", 0.8333, 0.1667, 0.4871], ["N", 0.1667, 0.6667, 0.4734], ["N", 0.3333, 1.0, 0.4734], ["N", 0.1667, 0.1667, 0.4734], ["N", 0.3333, 0.5, 0.4734], ["N", 0.5, 0.8333, 0.4734], ["N", 0.5, 0.3333, 0.4734], ["N", 0.6667, 0.6667, 0.4734], ["N", 0.8333, 1.0, 0.4734], ["N", 0.6667, 0.1667, 0.4734], ["N", 0.8333, 0.5, 0.4734], ["N", 0.0, 0.8333, 0.4734], ["N", 1.0, 0.3333, 0.4734], ["Ga", 0.1667, 0.6667, 0.4318], ["Ga", 0.3333, 1.0, 0.4318], ["Ga", 0.1667, 0.1667, 0.4318], ["Ga", 0.3333, 0.5, 0.4318], ["Ga", 0.5, 0.8333, 0.4318], ["Ga", 0.5, 0.3333, 0.4318], ["Ga", 0.6667, 0.6667, 0.4318], ["Ga", 0.8333, 1.0, 0.4318], ["Ga", 0.6667, 0.1667, 0.4318], ["Ga", 0.8333, 0.5, 0.4318], ["Ga", 0.0, 0.8333, 0.4318], ["Ga", 1.0, 0.3333, 0.4318], ["N", 0.0, 0.5, 0.4181], ["N", 0.1667, 0.8333, 0.4181], ["N", 0.0, 0.0, 0.4181], ["N", 0.1667, 0.3333, 0.4181], ["N", 0.3333, 0.6667, 0.4181], ["N", 0.3333, 0.1667, 0.4181], ["N", 0.5, 0.5, 0.4181], ["N", 0.6667, 0.8333, 0.4181], ["N", 0.5, 0.0, 0.4181], ["N", 0.6667, 0.3333, 0.4181], ["N", 0.8333, 0.6667, 0.4181], ["N", 0.8333, 0.1667, 0.4181], ["Ga", 0.0, 0.5, 0.3764], ["Ga", 0.1667, 0.8333, 0.3764], ["Ga", 0.0, 0.0, 0.3764], ["Ga", 0.1667, 0.3333, 0.3764], ["Ga", 0.3333, 0.6667, 0.3764], ["Ga", 0.3333, 0.1667, 0.3764], ["Ga", 0.5, 0.5, 0.3764], ["Ga", 0.6667, 0.8333, 0.3764], ["Ga", 0.5, 0.0, 0.3764], ["Ga", 0.6667, 0.3333, 0.3764], ["Ga", 0.8333, 0.6667, 0.3764], ["Ga", 0.8333, 0.1667, 0.3764], ["N", 0.1667, 0.6667, 0.3628], ["N", 0.3333, 1.0, 0.3628], ["N", 0.1667, 0.1667, 0.3628], ["N", 0.3333, 0.5, 0.3628], ["N", 0.5, 0.8333, 0.3628], ["N", 0.5, 0.3333, 0.3628], ["N", 0.6667, 0.6667, 0.3628], ["N", 0.8333, 1.0, 0.3628], ["N", 0.6667, 0.1667, 0.3628], ["N", 0.8333, 0.5, 0.3628], ["N", 0.0, 0.8333, 0.3628], ["N", 1.0, 0.3333, 0.3628], ["H", 0.3333, 1.0, 0.3411], ["H", 0.1667, 0.1667, 0.3411], ["H", 0.3333, 0.5, 0.3411], ["H", 0.5, 0.8333, 0.3411], ["H", 0.6667, 0.6667, 0.3411], ["H", 0.6667, 0.1667, 0.3411], ["H", 0.8333, 0.5, 0.3411], ["H", 0.0, 0.8333, 0.3411], ["H", 1.0, 0.3333, 0.3411], ["Ga", 0.9991, 0.5038, 0.9948], ["Ga", 0.1672, 0.8389, 0.9989], ["Ga", 0.0018, 0.0077, 0.9971], ["Ga", 0.1673, 0.3391, 0.9992], ["Ga", 0.3335, 0.6668, 0.0062], ["Ga", 0.3335, 0.1711, 0.9987], ["Ga", 0.5099, 0.509, 0.9978], ["Ga", 0.6699, 0.841, 0.0005], ["Ga", 0.4978, 0.0039, 0.0001], ["Ga", 0.6674, 0.3334, 0.0103], ["Ga", 0.8396, 0.6812, 0.0012], ["Ga", 0.8392, 0.1709, 0.9984], ["N", 0.1655, 0.6683, 0.0126], ["N", 0.3328, 0.005, 0.0136], ["N", 0.1695, 0.1726, 0.0128], ["N", 0.3416, 0.5041, 0.0138], ["N", 0.4996, 0.8372, 0.0141], ["N", 0.5002, 0.337, 0.0139], ["N", 0.6699, 0.6748, 0.014], ["N", 0.8369, 0.0054, 0.0138], ["N", 0.6697, 0.167, 0.0146], ["N", 0.8341, 0.5063, 0.0133], ["N", 0.0059, 0.8442, 0.014], ["N", 0.9997, 0.3407, 0.0128], ["Ga", 0.1647, 0.6668, 0.055], ["Ga", 0.3326, 0.0006, 0.0548], ["Ga", 0.1661, 0.1666, 0.0543], ["Ga", 0.3342, 0.4988, 0.0555], ["Ga", 0.5012, 0.8347, 0.0559], ["Ga", 0.4966, 0.3334, 0.0559], ["Ga", 0.6668, 0.6676, 0.0551], ["Ga", 0.8351, 0.001, 0.0548], ["Ga", 0.6678, 0.1639, 0.0562], ["Ga", 0.8369, 0.5038, 0.0557], ["Ga", 0.0015, 0.8365, 0.055], ["Ga", 0.9996, 0.3344, 0.0542], ["N", 0.0, 0.5, 0.069], ["N", 0.1667, 0.8333, 0.069], ["N", 0.0, 0.0, 0.069], ["N", 0.1667, 0.3333, 0.069], ["N", 0.3333, 0.6667, 0.069], ["N", 0.3333, 0.1667, 0.069], ["N", 0.5, 0.5, 0.069], ["N", 0.6667, 0.8333, 0.069], ["N", 0.5, 0.0, 0.069], ["N", 0.6667, 0.3333, 0.069], ["N", 0.8333, 0.6667, 0.069], ["N", 0.8333, 0.1667, 0.069], ["Ga", 0.0, 0.5, 0.1107], ["Ga", 0.1667, 0.8333, 0.1107], ["Ga", 0.0, 0.0, 0.1107], ["Ga", 0.1667, 0.3333, 0.1107], ["Ga", 0.3333, 0.6667, 0.1107], ["Ga", 0.3333, 0.1667, 0.1107], ["Ga", 0.5, 0.5, 0.1107], ["Ga", 0.6667, 0.8333, 0.1107], ["Ga", 0.5, 0.0, 0.1107], ["Ga", 0.6667, 0.3333, 0.1107], ["Ga", 0.8333, 0.6667, 0.1107], ["Ga", 0.8333, 0.1667, 0.1107], ["N", 0.1667, 0.6667, 0.1243], ["N", 0.3333, 1.0, 0.1243], ["N", 0.1667, 0.1667, 0.1243], ["N", 0.3333, 0.5, 0.1243], ["N", 0.5, 0.8333, 0.1243], ["N", 0.5, 0.3333, 0.1243], ["N", 0.6667, 0.6667, 0.1243], ["N", 0.8333, 1.0, 0.1243], ["N", 0.6667, 0.1667, 0.1243], ["N", 0.8333, 0.5, 0.1243], ["N", 0.0, 0.8333, 0.1243], ["N", 1.0, 0.3333, 0.1243], ["Ga", 0.1667, 0.6667, 0.166], ["Ga", 0.3333, 1.0, 0.166], ["Ga", 0.1667, 0.1667, 0.166], ["Ga", 0.3333, 0.5, 0.166], ["Ga", 0.5, 0.8333, 0.166], ["Ga", 0.5, 0.3333, 0.166], ["Ga", 0.6667, 0.6667, 0.166], ["Ga", 0.8333, 1.0, 0.166], ["Ga", 0.6667, 0.1667, 0.166], ["Ga", 0.8333, 0.5, 0.166], ["Ga", 0.0, 0.8333, 0.166], ["Ga", 1.0, 0.3333, 0.166], ["N", 0.0, 0.5, 0.1796], ["N", 0.1667, 0.8333, 0.1796], ["N", 0.0, 0.0, 0.1796], ["N", 0.1667, 0.3333, 0.1796], ["N", 0.3333, 0.6667, 0.1796], ["N", 0.3333, 0.1667, 0.1796], ["N", 0.5, 0.5, 0.1796], ["N", 0.6667, 0.8333, 0.1796], ["N", 0.5, 0.0, 0.1796], ["N", 0.6667, 0.3333, 0.1796], ["N", 0.8333, 0.6667, 0.1796], ["N", 0.8333, 0.1667, 0.1796], ["Ga", 0.0, 0.5, 0.2213], ["Ga", 0.1667, 0.8333, 0.2213], ["Ga", 0.0, 0.0, 0.2213], ["Ga", 0.1667, 0.3333, 0.2213], ["Ga", 0.3333, 0.6667, 0.2213], ["Ga", 0.3333, 0.1667, 0.2213], ["Ga", 0.5, 0.5, 0.2213], ["Ga", 0.6667, 0.8333, 0.2213], ["Ga", 0.5, 0.0, 0.2213], ["Ga", 0.6667, 0.3333, 0.2213], ["Ga", 0.8333, 0.6667, 0.2213], ["Ga", 0.8333, 0.1667, 0.2213], ["N", 0.1667, 0.6667, 0.235], ["N", 0.3333, 1.0, 0.235], ["N", 0.1667, 0.1667, 0.235], ["N", 0.3333, 0.5, 0.235], ["N", 0.5, 0.8333, 0.235], ["N", 0.5, 0.3333, 0.235], ["N", 0.6667, 0.6667, 0.235], ["N", 0.8333, 1.0, 0.235], ["N", 0.6667, 0.1667, 0.235], ["N", 0.8333, 0.5, 0.235], ["N", 0.0, 0.8333, 0.235], ["N", 1.0, 0.3333, 0.235], ["H", 0.3333, 1.0, 0.2567], ["H", 0.1667, 0.1667, 0.2567], ["H", 0.3333, 0.5, 0.2567], ["H", 0.5, 0.8333, 0.2567], ["H", 0.6667, 0.6667, 0.2567], ["H", 0.6667, 0.1667, 0.2567], ["H", 0.8333, 0.5, 0.2567], ["H", 0.0, 0.8333, 0.2567], ["H", 1.0, 0.3333, 0.2567], ["N", 0.6066, 0.43, 0.7848], ["Ti", 0.507, 0.4029, 0.8299], ["Ca", 0.3035, 0.1232, 0.7148], ["Ca", 0.1772, 0.202, 0.7928], ["O", 0.1101, 0.7943, 0.9075], ["O", 0.4532, 0.5928, 0.7367], ["O", 0.1923, 0.5497, 0.8108], ["O", 0.3682, 0.0434, 0.9091], ["Ti", 0.4947, 0.8038, 0.6579], ["Ca", 0.0503, 0.392, 0.9296], ["O", 0.6484, 0.4575, 0.6798], ["O", 0.8109, 0.5511, 0.7339], ["O", 0.351, 0.9025, 0.8246], ["O", 0.1665, 0.3328, 0.6371], ["Ti", 0.4881, 0.238, 0.7805], ["Ti", 0.0892, 0.5599, 0.7802], ["N", 0.0986, 0.7163, 0.7946], ["O", 0.195, 0.0163, 0.6752], ["Ti", 0.2161, 0.726, 0.8323], ["O", 0.7123, 0.946, 0.8545], ["Ca", 0.2727, 0.9442, 0.7807], ["N", 0.5042, 0.0151, 0.9605], ["Ca", 0.9137, 0.8046, 0.7343], ["O", 0.1591, 0.8341, 0.9601], ["O", 0.6593, 0.8563, 0.9618], ["O", 0.0103, 0.0264, 0.639], ["Ti", 0.1439, 0.6567, 0.658], ["O", 0.6765, 0.506, 0.844], ["O", 0.6196, 0.1454, 0.863], ["O", 0.3211, 0.6544, 0.6385], ["O", 0.9947, 0.2195, 0.6844], ["O", 0.3975, 0.8876, 0.7418], ["O", 0.7172, 0.8184, 0.7391], ["Ti", 0.5253, 0.2967, 0.6569], ["O", 0.281, 0.6063, 0.9245], ["Ti", 0.822, 0.5036, 0.6963], ["O", 0.8413, 0.6991, 0.7858], ["Ti", 0.5861, 0.7167, 0.7128], ["Ti", 0.5797, 0.985, 0.7582], ["O", 0.9955, 0.6518, 0.686], ["Ca", 0.3196, 0.8266, 0.9271], ["O", 0.2956, 0.8164, 0.685], ["Ti", 0.7919, 0.5167, 0.7737], ["O", 0.4694, 0.6116, 0.6775], ["O", 0.8458, 0.1989, 0.6371], ["O", 0.3561, 0.1873, 0.959], ["Ca", 0.2158, 0.4396, 0.7271], ["N", 0.9237, 0.9109, 0.9031], ["Ca", 0.3701, 0.0651, 0.8583], ["O", 0.176, 0.4995, 0.6817], ["N", 0.8437, 0.6164, 0.9069], ["O", 0.554, 0.6533, 0.8962], ["Ca", 0.6762, 0.3738, 0.8791], ["O", 0.4341, 0.3018, 0.8671], ["O", 0.4006, 0.2069, 0.8148], ["Ca", 0.3431, 0.3968, 0.9337], ["Ca", 0.6516, 0.7077, 0.8535], ["Ca", 0.8072, 0.0375, 0.7052], ["N", 0.551, 0.109, 0.7789], ["Ca", 0.6153, 0.0245, 0.8204], ["O", 0.4779, 0.9499, 0.6386], ["Ti", 0.6859, 0.045, 0.8824], ["O", 0.0732, 0.7447, 0.8493], ["O", 0.1817, 0.3785, 0.9626], ["N", 0.3116, 0.6709, 0.859], ["O", 0.8433, 0.1458, 0.9048], ["O", 0.1667, 0.0581, 0.8668], ["Ca", 0.715, 0.7362, 0.9296], ["Ti", 0.6579, 0.0057, 0.9441], ["Ti", 0.237, 0.7818, 0.7232], ["N", 0.9712, 0.5222, 0.9557], ["O", 0.7982, 0.6616, 0.6358], ["Ti", 0.4725, 0.1409, 0.9379], ["O", 0.8648, 0.1414, 0.8055], ["Ti", 0.9838, 0.7871, 0.8149], ["O", 0.6572, 0.3109, 0.6348], ["O", 0.8292, 0.1609, 0.9596], ["O", 0.4862, 0.4567, 0.6377], ["Ti", 0.9606, 0.7736, 0.8838], ["O", 0.075, 0.3038, 0.764], ["N", 0.168, 0.2865, 0.8386], ["O", 0.5776, 0.8711, 0.7849], ["O", 0.8549, 0.6981, 0.9625], ["O", 0.077, 0.9641, 0.8032], ["N", 0.6289, 0.7868, 0.6384], ["Ti", 0.2945, 0.455, 0.6634], ["Ti", 0.9581, 0.076, 0.9223], ["Ti", 0.0894, 0.1309, 0.6719], ["O", 0.6271, 0.2835, 0.9239], ["Ti", 0.6439, 0.6302, 0.6569], ["O", 0.3254, 0.1782, 0.76], ["Ca", 0.9531, 0.0378, 0.8454], ["O", 0.7414, 0.7183, 0.69], ["N", 0.1317, 0.2062, 0.9099], ["Ti", 0.9537, 0.3355, 0.6607], ["Ti", 0.3791, 0.6283, 0.8921], ["O", 0.3006, 0.4466, 0.8814], ["N", 0.1712, 0.8178, 0.6377], ["O", 0.9894, 0.9973, 0.6993], ["O", 0.845, 0.3576, 0.6895], ["Ca", 0.7209, 0.4682, 0.949], ["Ca", 0.5804, 0.6652, 0.778], ["O", 0.5797, 0.8675, 0.6947], ["Ti", 0.8926, 0.2393, 0.7743], ["N", 0.4528, 0.5354, 0.8235], ["Ca", 0.1626, 0.0097, 0.9264], ["O", 0.2695, 0.3032, 0.6869], ["O", 0.1543, 0.8786, 0.734], ["Ti", 0.9911, 0.6843, 0.9391], ["O", 0.5442, 0.5108, 0.96], ["N", 0.0164, 0.5016, 0.6377], ["O", 0.7689, 0.1135, 0.7463], ["O", 0.0055, 0.0251, 0.9588], ["N", 0.5658, 0.9269, 0.9103], ["O", 0.8827, 0.8029, 0.846], ["Ca", 0.9754, 0.8281, 0.6635], ["O", 0.3672, 0.1485, 0.634], ["Ti", 0.277, 0.4877, 0.8391], ["Ti", 0.3217, 0.9836, 0.6579], ["Ti", 0.2348, 0.2434, 0.8719], ["O", 0.1648, 0.6089, 0.7421], ["O", 0.4685, 0.1499, 0.6821], ["N", 0.8952, 0.4207, 0.7801]]}, "definitions": "The barrier for holes is the channel's valence edge less the insulator's, and that for electrons is the insulator's conduction edge less the channel's. By our own rule, the glass's valence edge passes over one filled level for every 20 anions, which in oxides usually puts it 0.2 to 0.7 eV under the highest, and with nitrogen can put it further. Its conduction edge passes over up to as many empty levels that are spread over fewer than ten atoms.", "run_times": ["r²SCAN and HSE06 on the channel's crystal (4 atoms): 11 s on 16 vCPUs (Intel Xeon).", "melt, quench and vibrations of the glass with PET-MAD, 6 runs (110 atoms): 2,108 to 2,234 s each on 4 vCPUs (AMD EPYC).", "r²SCAN relaxation of the glass in the DFT code, 6 runs (110 atoms): 172 to 1,082 s each on 16 vCPUs (AMD EPYC, Intel Xeon).", "levels of the glass in the DFT code, once with HSE06 and twice with dielectric-dependent PBE0, 6 runs (110 atoms): 370 to 773 s each on 16 vCPUs (AMD EPYC, Intel Xeon).", "melt and quench of the insulator on the channel with PET-MAD, 10 runs (291 atoms): 683 to 1,849 s each on 16 vCPUs (AMD EPYC, Intel Xeon).", "r²SCAN relaxation of the stack in the DFT code, 10 runs (381 atoms): 472 to 1,217 s each on 16 vCPUs (AMD EPYC, Intel Xeon)."]}